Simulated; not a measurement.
{"formula": "MnZrV2O6", "space_group": "P1", "property": "orbital make-up of the electronic states", "method": {"name": "r²SCAN+U (U = 1.7 eV on Mn and 1 eV on V), with Löwdin's projections of the states", "program": "our DFT code", "known_error": "In our tests on eleven compounds of Cr to Ni, VASP's U, which acts on other orbitals than our DFT code's, gave the d states 1 to 9 points more of the valence edge, in one made the lowest empty state another band's, and moved the d states' centre up by up to 0.4 eV and the anion's p down by up to 0.6 in the five where those were compared, while another choice of orbitals often changes a share by 10 to 60% of itself."}, "notes": ["Our DFT code projects the states on free atoms' orbitals, made orthogonal by Löwdin's method, and our own script averages over energy, so counts and shares are approximate.", "A shell's centre is the mean energy of the middle 80% of its filled states, over all its element's atoms, and its marks are the means around their 10% and 90% points. Its count includes its share of the bonds, so a formally empty shell has one too.", "What a shell has below the lowest energy that is counted, as in the 2s bands of N, O and F, is left out, so its count can be short.", "Energies are from the valence-band top, and states are counted down to −12 eV. A shell may have gaps between its marks, so its centre is a mean and needn't be a level. Weight in a distant band can pull a mark far out, and the centre too.", "The U lowers the filled states of the shell that it acts on and raises the empty ones, so these figures depend on its size.", "The shares of the highest filled and the lowest empty state are means over any states that are degenerate with them. Those within 0.3 eV can differ, since a flatter band nearby can outweigh that state.", "The rest of the states lies in shells that aren't named, such as most elements' outer s, or in no orbital, as between the atoms. Most metals' empty p shells aren't projected on, so their neighbours' counts and shares take in part of that weight.", "The remaining notes are on the crystal's structure and ground state.", "In our tests on oxides, the gap in r²SCAN with a U missed measured ones by 0.5 eV on average, and was about as often too wide as too narrow.", "r²SCAN+U can choose the wrong magnetic order, or give one to a crystal that really has none."], "caution": "The crystal's structure or ground state is in some doubt; see the notes after the results.", "values": {"filled_shells": {"Mn 3d": {"electrons_per_atom": 5.2, "centre_eV": -2.99, "lower_mark_eV": -5.5, "upper_mark_eV": -1.0}, "Zr 4d": {"electrons_per_atom": 1.8, "centre_eV": -5.25, "lower_mark_eV": -6.5, "upper_mark_eV": -2.5}, "V 3d": {"electrons_per_atom": 3.1, "centre_eV": -2.52, "lower_mark_eV": -5.9, "upper_mark_eV": -0.2}, "O 2p": {"electrons_per_atom": 5.0, "centre_eV": -4.43, "lower_mark_eV": -6.2, "upper_mark_eV": -2.4}}, "shares_within_0.3_eV_of_the_valence_band_top_percent": {"V 3d": 75, "O 2p": 21, "Zr 4d": 1, "Mn 3d": 1, "the rest": 2}, "shares_within_0.3_eV_of_the_conduction_band_bottom_percent": {"V 3d": 81, "O 2p": 11, "Zr 4d": 4, "Mn 3d": 1, "the rest": 2}, "shares_of_the_highest_filled_state_percent": {"V 3d": 73, "O 2p": 22, "Zr 4d": 2, "Mn 3d": 1, "the rest": 2}, "shares_of_the_lowest_empty_state_percent": {"V 3d": 78, "O 2p": 10, "Zr 4d": 9, "Mn 3d": 1, "the rest": 2}, "other_spins_edge_below_the_valence_band_top_eV": 0.82, "other_spins_edge_above_the_conduction_band_bottom_eV": 0.98, "top_and_bottom_have_opposite_spins": false}, "structure": {"cell": {"a": 5.226, "b": 5.243, "c": 5.515, "alpha": 89.34, "beta": 117.98, "gamma": 119.82}, "sites": [["Mn", "1a", 0, 0, 0], ["Zr", "1a", 0.9984, 0.4945, 0.4847], ["V", "1a", 0.576, 0.2864, 0.8586], ["V", "1a", 0.5754, 0.7887, 0.356], ["O", "1a", 0.069, 0.4101, 0.1448], ["O", "1a", 0.0877, 0.1742, 0.6431], ["O", "1a", 0.4684, 0.8943, 0.6377], ["O", "1a", 0.4918, 0.0703, 0.1499], ["O", "1a", 0.7345, 0.5561, 0.6367], ["O", "1a", 0.7364, 0.6625, 0.1548]], "relaxed_in": "r²SCAN+U (U = 1.7 eV on Mn and 1 eV on V)", "starting_structure": "a calculated one from the Alexandria database"}, "ground_state": {"method": "r²SCAN+U", "program": "our DFT code", "energy_above_hull_meV_per_atom": 82, "magnetic_order": "ferrimagnetic"}, "notes_on_the_results": {"notes": ["The remaining notes are on the crystal's structure and ground state.", "The electrons with a U may settle in several states, and this is the lowest that a search found in this cell."]}, "run_times": {"this_property": ["Our DFT code, r²SCAN+U single point with density of states (10 atoms, 252 k-points, 2,340-point k-mesh for the density of states, spin-polarised): 2.7 min on 16 vCPUs (AMD EPYC)."]}}